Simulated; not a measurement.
{"material": "amorphous Mg₀.₅Si₀.₅O₁.₀₉N₀.₂₇ on GaN", "family": "amorphous insulators on GaN and silicon carbide", "design": {"channel": "GaN", "host": "Mg", "guest": "Si", "share": 0.5, "nitrogen": 0.2}, "what": "one periodic stack of amorphous Mg₀.₅Si₀.₅O₁.₀₉N₀.₂₇ and GaN(0001), with two interfaces", "formula": "Ga120Mg28H18N136O69Si28", "method": "Quenched from the melt with the learned potential PET-MAD, and partly relaxed in r²SCAN with the channel's inner planes held. The barriers use this stack's line-up, HSE06 edges for the channel, and dielectric-dependent PBE0 edges for the vibrating glass. The channel is two mirrored halves, whose backs are capped with hydrogen and face each other across a gap.", "check_against_measurements": {"summary": "Barriers for holes were compared with 18 photoemission values from three groups, mostly of simple oxides on GaN. A change of insulator within one group's values was 0.63 eV off, against 1.03 eV for predicting no change, but among the metal oxides alone it was hardly better than predicting no change. Barriers for electrons failed the same check (1.6 eV off, no better than no change), and oxynitrides, the interface's own dipole and the other properties are unchecked.", "properties": {"barrier for holes": {"bar": "missed, with an error in a change of 0.63 eV, where 0.5 was allowed and predicting no change gives 1.03", "least_change_taken_as_resolved": "0.65 eV"}}, "failed": {"barrier for electrons": "an error in a change of 1.63 eV, against a bar of 0.50 and 1.60 for predicting no change"}}, "known_limit": "Against 12 measured cases on GaN and SiC, ten of this method's conduction edges were within about 0.8 eV, as often high as low. MgO's was about 3 eV too low, and that of an oxide of Al and Ti 1.5 eV too high. So a change in the barrier for electrons between insulators was no better than predicting none.", "caveats": ["By our own rule, a cell is partly crystallised if its cations' strongest Bragg peak is over half a perfect crystal's. Glassy ones have 0.15 to 0.4 of it, and some lie between.", "The hybrid's gaps of these glasses can miss those of real films by about 2 eV either way. Silica's is 9.9 eV against a measured 8.9 (Afanas'ev and Stesmans, 2000), and MgO's barriers on GaN are 2.3 eV for holes and 0.1 for electrons, against a measured 1.2 and 2.8 (Supardan and colleagues, 2019)."], "why_null": "On GaN, this method put the conduction edge about 3 eV too low for MgO, and 1.5 eV too high for an oxide of Al and Ti, so it gives no barrier for electrons for insulators like those.", "against_photoemission": "This very pair wasn't compared. In the check's MgO on GaN, the insulator's conduction edge over the channel's valence edge is 2.91 eV below one group's measured value, and the barrier for holes is 1.12 eV above one group's measured value. In the check's SiO₂ on GaN, the barrier for holes is within 0.1 eV of the median of 2 series of measurements (whose values span 1.2 eV). Nitrogen moves the valence edge, and this design may miss by another amount.", "quench_ps": 13.8, "partly_crystallised": false, "strongest_bragg_peak_of_the_cations": 0.233, "barriers_ev": {"electrons": null, "holes": -0.092}, "r2scan_gap_at_one_k_point_ev": 0.25, "largest_force_left_ev_angstrom": 0.095, "structure_from_learned_potential": {"lattice_angstrom": [[9.567, 5.524, 0.0], [-9.567, 5.524, 0.0], [0.0, 0.0, 47.82]], "sites_fractional": [["Ga", 0.0022, 0.4965, 0.5871], ["Ga", 0.1707, 0.8357, 0.5798], ["Ga", 0.0003, 0.0042, 0.5861], ["Ga", 0.1707, 0.3328, 0.5842], ["Ga", 0.3354, 0.6653, 0.5882], ["Ga", 0.3247, 0.1601, 0.5874], ["Ga", 0.5082, 0.5038, 0.587], ["Ga", 0.6693, 0.8373, 0.5871], ["Ga", 0.4977, 0.0016, 0.5905], ["Ga", 0.6673, 0.3319, 0.5838], ["Ga", 0.8392, 0.6696, 0.5869], ["Ga", 0.833, 0.1653, 0.5841], ["N", 0.1672, 0.6657, 0.5738], ["N", 0.3345, 0.0026, 0.5723], ["N", 0.1649, 0.1645, 0.5716], ["N", 0.342, 0.5029, 0.5732], ["N", 0.4997, 0.8345, 0.5752], ["N", 0.4954, 0.3303, 0.5751], ["N", 0.6706, 0.669, 0.5734], ["N", 0.8346, 0.9999, 0.5721], ["N", 0.6647, 0.1636, 0.5729], ["N", 0.8392, 0.5036, 0.5734], ["N", 0.0036, 0.8383, 0.5737], ["N", 0.0008, 0.3328, 0.5722], ["Ga", 0.1669, 0.6647, 0.5319], ["Ga", 0.3358, 0.0023, 0.5316], ["Ga", 0.1664, 0.1662, 0.5316], ["Ga", 0.3352, 0.501, 0.5324], ["Ga", 0.4999, 0.834, 0.5336], ["Ga", 0.4984, 0.3331, 0.5327], ["Ga", 0.6667, 0.6671, 0.5325], ["Ga", 0.8333, 0.9997, 0.5317], ["Ga", 0.6657, 0.1651, 0.5322], ["Ga", 0.835, 0.5011, 0.5323], ["Ga", 0.9991, 0.8342, 0.5317], ["Ga", 0.9999, 0.3331, 0.5318], ["N", 0.0, 0.5, 0.519], ["N", 0.1667, 0.8333, 0.519], ["N", 0.0, 0.0, 0.519], ["N", 0.1667, 0.3333, 0.519], ["N", 0.3333, 0.6667, 0.519], ["N", 0.3333, 0.1667, 0.519], ["N", 0.5, 0.5, 0.519], ["N", 0.6667, 0.8333, 0.519], ["N", 0.5, 0.0, 0.519], ["N", 0.6667, 0.3333, 0.519], ["N", 0.8333, 0.6667, 0.519], ["N", 0.8333, 0.1667, 0.519], ["Ga", 0.0, 0.5, 0.4781], ["Ga", 0.1667, 0.8333, 0.4781], ["Ga", 0.0, 0.0, 0.4781], ["Ga", 0.1667, 0.3333, 0.4781], ["Ga", 0.3333, 0.6667, 0.4781], ["Ga", 0.3333, 0.1667, 0.4781], ["Ga", 0.5, 0.5, 0.4781], ["Ga", 0.6667, 0.8333, 0.4781], ["Ga", 0.5, 0.0, 0.4781], ["Ga", 0.6667, 0.3333, 0.4781], ["Ga", 0.8333, 0.6667, 0.4781], ["Ga", 0.8333, 0.1667, 0.4781], ["N", 0.1667, 0.6667, 0.4647], ["N", 0.3333, 1.0, 0.4647], ["N", 0.1667, 0.1667, 0.4647], ["N", 0.3333, 0.5, 0.4647], ["N", 0.5, 0.8333, 0.4647], ["N", 0.5, 0.3333, 0.4647], ["N", 0.6667, 0.6667, 0.4647], ["N", 0.8333, 1.0, 0.4647], ["N", 0.6667, 0.1667, 0.4647], ["N", 0.8333, 0.5, 0.4647], ["N", 0.0, 0.8333, 0.4647], ["N", 1.0, 0.3333, 0.4647], ["Ga", 0.1667, 0.6667, 0.4238], ["Ga", 0.3333, 1.0, 0.4238], ["Ga", 0.1667, 0.1667, 0.4238], ["Ga", 0.3333, 0.5, 0.4238], ["Ga", 0.5, 0.8333, 0.4238], ["Ga", 0.5, 0.3333, 0.4238], ["Ga", 0.6667, 0.6667, 0.4238], ["Ga", 0.8333, 1.0, 0.4238], ["Ga", 0.6667, 0.1667, 0.4238], ["Ga", 0.8333, 0.5, 0.4238], ["Ga", 0.0, 0.8333, 0.4238], ["Ga", 1.0, 0.3333, 0.4238], ["N", 0.0, 0.5, 0.4104], ["N", 0.1667, 0.8333, 0.4104], ["N", 0.0, 0.0, 0.4104], ["N", 0.1667, 0.3333, 0.4104], ["N", 0.3333, 0.6667, 0.4104], ["N", 0.3333, 0.1667, 0.4104], ["N", 0.5, 0.5, 0.4104], ["N", 0.6667, 0.8333, 0.4104], ["N", 0.5, 0.0, 0.4104], ["N", 0.6667, 0.3333, 0.4104], ["N", 0.8333, 0.6667, 0.4104], ["N", 0.8333, 0.1667, 0.4104], ["Ga", 0.0, 0.5, 0.3695], ["Ga", 0.1667, 0.8333, 0.3695], ["Ga", 0.0, 0.0, 0.3695], ["Ga", 0.1667, 0.3333, 0.3695], ["Ga", 0.3333, 0.6667, 0.3695], ["Ga", 0.3333, 0.1667, 0.3695], ["Ga", 0.5, 0.5, 0.3695], ["Ga", 0.6667, 0.8333, 0.3695], ["Ga", 0.5, 0.0, 0.3695], ["Ga", 0.6667, 0.3333, 0.3695], ["Ga", 0.8333, 0.6667, 0.3695], ["Ga", 0.8333, 0.1667, 0.3695], ["N", 0.1667, 0.6667, 0.3561], ["N", 0.3333, 1.0, 0.3561], ["N", 0.1667, 0.1667, 0.3561], ["N", 0.3333, 0.5, 0.3561], ["N", 0.5, 0.8333, 0.3561], ["N", 0.5, 0.3333, 0.3561], ["N", 0.6667, 0.6667, 0.3561], ["N", 0.8333, 1.0, 0.3561], ["N", 0.6667, 0.1667, 0.3561], ["N", 0.8333, 0.5, 0.3561], ["N", 0.0, 0.8333, 0.3561], ["N", 1.0, 0.3333, 0.3561], ["H", 0.3333, 1.0, 0.3348], ["H", 0.1667, 0.1667, 0.3348], ["H", 0.3333, 0.5, 0.3348], ["H", 0.5, 0.8333, 0.3348], ["H", 0.6667, 0.6667, 0.3348], ["H", 0.6667, 0.1667, 0.3348], ["H", 0.8333, 0.5, 0.3348], ["H", 0.0, 0.8333, 0.3348], ["H", 1.0, 0.3333, 0.3348], ["Ga", 0.9982, 0.5019, 0.0013], ["Ga", 0.1671, 0.8324, 0.0021], ["Ga", 0.9995, 0.0007, 0.9998], ["Ga", 0.1684, 0.3315, 0.9997], ["Ga", 0.3364, 0.6626, 0.0003], ["Ga", 0.328, 0.1605, 0.001], ["Ga", 0.4981, 0.4981, 0.9996], ["Ga", 0.6664, 0.8373, 0.0002], ["Ga", 0.4951, 0.9962, 0.9984], ["Ga", 0.6645, 0.332, 0.0034], ["Ga", 0.8283, 0.6735, 0.9999], ["Ga", 0.8324, 0.1703, 0.9996], ["N", 0.1672, 0.6649, 0.013], ["N", 0.3317, 0.9979, 0.0145], ["N", 0.1645, 0.1646, 0.0141], ["N", 0.3319, 0.4948, 0.014], ["N", 0.5004, 0.8339, 0.0134], ["N", 0.4953, 0.3291, 0.0134], ["N", 0.6631, 0.6688, 0.0133], ["N", 0.8334, 0.004, 0.0129], ["N", 0.6629, 0.1626, 0.0137], ["N", 0.8316, 0.506, 0.0135], ["N", 0.9994, 0.8333, 0.0135], ["N", 0.0017, 0.3357, 0.0126], ["Ga", 0.1673, 0.6664, 0.0545], ["Ga", 0.3341, 0.0002, 0.0548], ["Ga", 0.1664, 0.1664, 0.0546], ["Ga", 0.3331, 0.499, 0.0544], ["Ga", 0.5004, 0.8339, 0.0541], ["Ga", 0.4987, 0.3329, 0.0545], ["Ga", 0.6661, 0.667, 0.0543], ["Ga", 0.8334, 0.0006, 0.0541], ["Ga", 0.6658, 0.1648, 0.0544], ["Ga", 0.8335, 0.5017, 0.0547], ["Ga", 0.9999, 0.8335, 0.0545], ["Ga", 0.0006, 0.3332, 0.0541], ["N", 0.0, 0.5, 0.0677], ["N", 0.1667, 0.8333, 0.0677], ["N", 0.0, 0.0, 0.0677], ["N", 0.1667, 0.3333, 0.0677], ["N", 0.3333, 0.6667, 0.0677], ["N", 0.3333, 0.1667, 0.0677], ["N", 0.5, 0.5, 0.0677], ["N", 0.6667, 0.8333, 0.0677], ["N", 0.5, 0.0, 0.0677], ["N", 0.6667, 0.3333, 0.0677], ["N", 0.8333, 0.6667, 0.0677], ["N", 0.8333, 0.1667, 0.0677], ["Ga", 0.0, 0.5, 0.1086], ["Ga", 0.1667, 0.8333, 0.1086], ["Ga", 0.0, 0.0, 0.1086], ["Ga", 0.1667, 0.3333, 0.1086], ["Ga", 0.3333, 0.6667, 0.1086], ["Ga", 0.3333, 0.1667, 0.1086], ["Ga", 0.5, 0.5, 0.1086], ["Ga", 0.6667, 0.8333, 0.1086], ["Ga", 0.5, 0.0, 0.1086], ["Ga", 0.6667, 0.3333, 0.1086], ["Ga", 0.8333, 0.6667, 0.1086], ["Ga", 0.8333, 0.1667, 0.1086], ["N", 0.1667, 0.6667, 0.122], ["N", 0.3333, 1.0, 0.122], ["N", 0.1667, 0.1667, 0.122], ["N", 0.3333, 0.5, 0.122], ["N", 0.5, 0.8333, 0.122], ["N", 0.5, 0.3333, 0.122], ["N", 0.6667, 0.6667, 0.122], ["N", 0.8333, 1.0, 0.122], ["N", 0.6667, 0.1667, 0.122], ["N", 0.8333, 0.5, 0.122], ["N", 0.0, 0.8333, 0.122], ["N", 1.0, 0.3333, 0.122], ["Ga", 0.1667, 0.6667, 0.1629], ["Ga", 0.3333, 1.0, 0.1629], ["Ga", 0.1667, 0.1667, 0.1629], ["Ga", 0.3333, 0.5, 0.1629], ["Ga", 0.5, 0.8333, 0.1629], ["Ga", 0.5, 0.3333, 0.1629], ["Ga", 0.6667, 0.6667, 0.1629], ["Ga", 0.8333, 1.0, 0.1629], ["Ga", 0.6667, 0.1667, 0.1629], ["Ga", 0.8333, 0.5, 0.1629], ["Ga", 0.0, 0.8333, 0.1629], ["Ga", 1.0, 0.3333, 0.1629], ["N", 0.0, 0.5, 0.1763], ["N", 0.1667, 0.8333, 0.1763], ["N", 0.0, 0.0, 0.1763], ["N", 0.1667, 0.3333, 0.1763], ["N", 0.3333, 0.6667, 0.1763], ["N", 0.3333, 0.1667, 0.1763], ["N", 0.5, 0.5, 0.1763], ["N", 0.6667, 0.8333, 0.1763], ["N", 0.5, 0.0, 0.1763], ["N", 0.6667, 0.3333, 0.1763], ["N", 0.8333, 0.6667, 0.1763], ["N", 0.8333, 0.1667, 0.1763], ["Ga", 0.0, 0.5, 0.2172], ["Ga", 0.1667, 0.8333, 0.2172], ["Ga", 0.0, 0.0, 0.2172], ["Ga", 0.1667, 0.3333, 0.2172], ["Ga", 0.3333, 0.6667, 0.2172], ["Ga", 0.3333, 0.1667, 0.2172], ["Ga", 0.5, 0.5, 0.2172], ["Ga", 0.6667, 0.8333, 0.2172], ["Ga", 0.5, 0.0, 0.2172], ["Ga", 0.6667, 0.3333, 0.2172], ["Ga", 0.8333, 0.6667, 0.2172], ["Ga", 0.8333, 0.1667, 0.2172], ["N", 0.1667, 0.6667, 0.2306], ["N", 0.3333, 1.0, 0.2306], ["N", 0.1667, 0.1667, 0.2306], ["N", 0.3333, 0.5, 0.2306], ["N", 0.5, 0.8333, 0.2306], ["N", 0.5, 0.3333, 0.2306], ["N", 0.6667, 0.6667, 0.2306], ["N", 0.8333, 1.0, 0.2306], ["N", 0.6667, 0.1667, 0.2306], ["N", 0.8333, 0.5, 0.2306], ["N", 0.0, 0.8333, 0.2306], ["N", 1.0, 0.3333, 0.2306], ["H", 0.3333, 1.0, 0.252], ["H", 0.1667, 0.1667, 0.252], ["H", 0.3333, 0.5, 0.252], ["H", 0.5, 0.8333, 0.252], ["H", 0.6667, 0.6667, 0.252], ["H", 0.6667, 0.1667, 0.252], ["H", 0.8333, 0.5, 0.252], ["H", 0.0, 0.8333, 0.252], ["H", 1.0, 0.3333, 0.252], ["Mg", 0.9882, 0.6912, 0.946], ["O", 0.5026, 0.6208, 0.7627], ["O", 0.01, 0.7523, 0.8085], ["O", 0.1774, 0.8336, 0.9615], ["O", 0.8583, 0.709, 0.6247], ["Si", 0.8447, 0.8704, 0.9462], ["N", 0.9064, 0.4935, 0.7099], ["O", 0.3476, 0.0615, 0.693], ["N", 0.495, 0.804, 0.8023], ["O", 0.5113, 0.9767, 0.7537], ["Si", 0.2968, 0.9706, 0.8822], ["Mg", 0.7135, 0.121, 0.7617], ["Mg", 0.9965, 0.1235, 0.7508], ["O", 0.6232, 0.1011, 0.9061], ["O", 0.1672, 0.4502, 0.6701], ["N", 0.1759, 0.3276, 0.6231], ["O", 0.6332, 0.9697, 0.7022], ["O", 0.3918, 0.5116, 0.9071], ["Mg", 0.2617, 0.4823, 0.8361], ["N", 0.8726, 0.1767, 0.7276], ["Si", 0.4967, 0.4047, 0.8188], ["O", 0.678, 0.3388, 0.9642], ["O", 0.3935, 0.2449, 0.8126], ["O", 0.3858, 0.9176, 0.8654], ["O", 0.8152, 0.1416, 0.6236], ["O", 0.4765, 0.281, 0.6537], ["O", 0.9955, 0.7145, 0.7498], ["Mg", 0.5065, 0.327, 0.9475], ["O", 0.9912, 0.0458, 0.6269], ["O", 0.596, 0.5404, 0.6284], ["Mg", 0.1387, 0.7331, 0.7853], ["Si", 0.7336, 0.3963, 0.7891], ["O", 0.5768, 0.0607, 0.8235], ["Si", 0.6198, 0.4101, 0.6447], ["Si", 0.6648, 0.2627, 0.9006], ["N", 0.3051, 0.133, 0.9596], ["Si", 0.9293, 0.5443, 0.7432], ["N", 0.8655, 0.7431, 0.859], ["O", 0.613, 0.2604, 0.7117], ["Si", 0.9262, 0.7976, 0.827], ["O", 0.5554, 0.3146, 0.9096], ["Mg", 0.5977, 0.0571, 0.8641], ["O", 0.9592, 0.4999, 0.9616], ["O", 0.1908, 0.3397, 0.7689], ["O", 0.2177, 0.6085, 0.9104], ["Si", 0.9153, 0.8025, 0.7379], ["Mg", 0.5003, 0.6369, 0.9421], ["Si", 0.9905, 0.7148, 0.8749], ["Mg", 0.679, 0.8016, 0.7032], ["N", 0.1732, 0.1976, 0.6735], ["O", 0.4819, 0.7761, 0.9139], ["O", 0.4581, 0.0105, 0.6257], ["Mg", 0.7584, 0.4612, 0.8498], ["O", 0.4436, 0.5261, 0.8143], ["Mg", 0.6005, 0.5195, 0.7517], ["O", 0.8234, 0.8752, 0.9135], ["O", 0.1769, 0.1834, 0.9157], ["Mg", 0.1473, 0.1067, 0.8771], ["O", 0.5622, 0.435, 0.8501], ["O", 0.016, 0.4582, 0.6258], ["Si", 0.7554, 0.3668, 0.6952], ["N", 0.7653, 0.0194, 0.7915], ["Mg", 0.3146, 0.7592, 0.9387], ["N", 0.9989, 0.0065, 0.9596], ["Si", 0.0091, 0.4968, 0.83], ["Si", 0.1544, 0.1446, 0.9484], ["N", 0.7122, 0.8512, 0.626], ["Mg", 0.1965, 0.3804, 0.9216], ["Si", 0.4111, 0.8542, 0.7756], ["O", 0.6778, 0.9332, 0.8493], ["O", 0.2024, 0.3797, 0.7173], ["O", 0.9901, 0.8572, 0.7073], ["O", 0.7911, 0.2453, 0.6795], ["Mg", 0.3795, 0.0816, 0.6515], ["O", 0.029, 0.4907, 0.7559], ["Si", 0.8311, 0.0151, 0.6384], ["Mg", 0.4555, 0.2939, 0.6968], ["O", 0.0396, 0.3386, 0.8968], ["O", 0.8284, 0.212, 0.9614], ["N", 0.9057, 0.9155, 0.7595], ["Si", 0.2491, 0.3704, 0.6845], ["Si", 0.2641, 0.3107, 0.7424], ["O", 0.2974, 0.9436, 0.9164], ["Mg", 0.4931, 0.0439, 0.7149], ["O", 0.3601, 0.6451, 0.8619], ["N", 0.4582, 0.9746, 0.9596], ["Si", 0.7882, 0.1081, 0.6976], ["N", 0.9895, 0.5737, 0.8602], ["Mg", 0.4284, 0.3367, 0.8808], ["O", 0.7048, 0.7445, 0.8], ["Mg", 0.162, 0.0422, 0.7017], ["Si", 0.8213, 0.3486, 0.9519], ["Si", 0.1569, 0.1806, 0.639], ["O", 0.6956, 0.2792, 0.8679], ["O", 0.6945, 0.3555, 0.6215], ["O", 0.3322, 0.1276, 0.8758], ["O", 0.6406, 0.2352, 0.7801], ["Si", 0.0516, 0.2725, 0.8674], ["O", 0.3259, 0.91, 0.7957], ["Si", 0.167, 0.4675, 0.6363], ["Mg", 0.8486, 0.6551, 0.69], ["O", 0.6926, 0.8537, 0.9599], ["Mg", 0.6067, 0.9654, 0.9338], ["O", 0.2191, 0.3156, 0.8622], ["O", 0.9298, 0.9379, 0.8173], ["O", 0.1291, 0.8803, 0.8732], ["O", 0.2457, 0.1124, 0.6237], ["Mg", 0.4615, 0.1177, 0.8024], ["N", 0.1685, 0.5887, 0.8137], ["O", 0.9727, 0.1033, 0.8681], ["O", 0.1705, 0.1447, 0.7355], ["O", 0.8152, 0.3653, 0.9181], ["O", 0.3514, 0.6456, 0.9634], ["Mg", 0.0212, 0.3853, 0.7202], ["O", 0.4261, 0.3574, 0.7376], ["N", 0.8527, 0.4404, 0.8137], ["Si", 0.5343, 0.6733, 0.794], ["O", 0.515, 0.4927, 0.9619], ["O", 0.9782, 0.6699, 0.9076], ["O", 0.4139, 0.4479, 0.684], ["Mg", 0.3327, 0.7728, 0.8344], ["Mg", 0.0154, 0.5032, 0.898], ["O", 0.2875, 0.7184, 0.7608], ["O", 0.7328, 0.727, 0.6717], ["O", 0.7532, 0.6841, 0.727], ["Mg", 0.2026, 0.5234, 0.7742], ["Si", 0.6417, 0.9615, 0.8173], ["O", 0.8463, 0.0432, 0.672], ["O", 0.0253, 0.3565, 0.8421], ["Si", 0.7243, 0.711, 0.6385], ["O", 0.2909, 0.6149, 0.6247], ["O", 0.1747, 0.2956, 0.9612], ["Mg", 0.8149, 0.9071, 0.8722], ["Si", 0.366, 0.6395, 0.8951], ["O", 0.8441, 0.7276, 0.9604], ["O", 0.6251, 0.4602, 0.7957], ["Si", 0.3192, 0.9888, 0.9497], ["Mg", 0.8293, 0.317, 0.6411], ["O", 0.7774, 0.4801, 0.7586], ["Si", 0.8257, 0.9079, 0.7896], ["N", 0.7378, 0.4662, 0.6703]]}, "structure_after_r2scan": {"lattice_angstrom": [[9.567, 5.524, 0.0], [-9.567, 5.524, 0.0], [0.0, 0.0, 47.82]], "sites_fractional": [["Ga", 0.0026, 0.4961, 0.5876], ["Ga", 0.1723, 0.8369, 0.5813], ["Ga", 0.0008, 0.0043, 0.5867], ["Ga", 0.1706, 0.3321, 0.5846], ["Ga", 0.3354, 0.6649, 0.5887], ["Ga", 0.3242, 0.1597, 0.5877], ["Ga", 0.5083, 0.5032, 0.5879], ["Ga", 0.6698, 0.8361, 0.5876], ["Ga", 0.4966, 0.0004, 0.5904], ["Ga", 0.6675, 0.3318, 0.5841], ["Ga", 0.8386, 0.6694, 0.5877], ["Ga", 0.8328, 0.1644, 0.5846], ["N", 0.1673, 0.6661, 0.5741], ["N", 0.3346, 0.0032, 0.5721], ["N", 0.1648, 0.1642, 0.5716], ["N", 0.342, 0.5026, 0.5733], ["N", 0.5, 0.8335, 0.5752], ["N", 0.4955, 0.3303, 0.575], ["N", 0.6706, 0.6681, 0.5735], ["N", 0.8349, 0.9994, 0.5722], ["N", 0.6647, 0.1632, 0.573], ["N", 0.8398, 0.504, 0.5736], ["N", 0.0038, 0.8378, 0.574], ["N", 0.0007, 0.3325, 0.5723], ["Ga", 0.1669, 0.6651, 0.5324], ["Ga", 0.3354, 0.0021, 0.5318], ["Ga", 0.1664, 0.1661, 0.5318], ["Ga", 0.3355, 0.501, 0.5327], ["Ga", 0.5, 0.8338, 0.5339], ["Ga", 0.4982, 0.3331, 0.533], ["Ga", 0.6667, 0.667, 0.5328], ["Ga", 0.8334, 0.9996, 0.532], ["Ga", 0.6656, 0.1649, 0.5325], ["Ga", 0.8352, 0.5014, 0.5327], ["Ga", 0.9994, 0.8343, 0.5323], ["Ga", 0.9998, 0.333, 0.532], ["N", 0.0, 0.5, 0.519], ["N", 0.1667, 0.8333, 0.519], ["N", 0.0, 0.0, 0.519], ["N", 0.1667, 0.3333, 0.519], ["N", 0.3333, 0.6667, 0.519], ["N", 0.3333, 0.1667, 0.519], ["N", 0.5, 0.5, 0.519], ["N", 0.6667, 0.8333, 0.519], ["N", 0.5, 0.0, 0.519], ["N", 0.6667, 0.3333, 0.519], ["N", 0.8333, 0.6667, 0.519], ["N", 0.8333, 0.1667, 0.519], ["Ga", 0.0, 0.5, 0.4781], ["Ga", 0.1667, 0.8333, 0.4781], ["Ga", 0.0, 0.0, 0.4781], ["Ga", 0.1667, 0.3333, 0.4781], ["Ga", 0.3333, 0.6667, 0.4781], ["Ga", 0.3333, 0.1667, 0.4781], ["Ga", 0.5, 0.5, 0.4781], ["Ga", 0.6667, 0.8333, 0.4781], ["Ga", 0.5, 0.0, 0.4781], ["Ga", 0.6667, 0.3333, 0.4781], ["Ga", 0.8333, 0.6667, 0.4781], ["Ga", 0.8333, 0.1667, 0.4781], ["N", 0.1667, 0.6667, 0.4647], ["N", 0.3333, 1.0, 0.4647], ["N", 0.1667, 0.1667, 0.4647], ["N", 0.3333, 0.5, 0.4647], ["N", 0.5, 0.8333, 0.4647], ["N", 0.5, 0.3333, 0.4647], ["N", 0.6667, 0.6667, 0.4647], ["N", 0.8333, 1.0, 0.4647], ["N", 0.6667, 0.1667, 0.4647], ["N", 0.8333, 0.5, 0.4647], ["N", 0.0, 0.8333, 0.4647], ["N", 1.0, 0.3333, 0.4647], ["Ga", 0.1667, 0.6667, 0.4238], ["Ga", 0.3333, 1.0, 0.4238], ["Ga", 0.1667, 0.1667, 0.4238], ["Ga", 0.3333, 0.5, 0.4238], ["Ga", 0.5, 0.8333, 0.4238], ["Ga", 0.5, 0.3333, 0.4238], ["Ga", 0.6667, 0.6667, 0.4238], ["Ga", 0.8333, 1.0, 0.4238], ["Ga", 0.6667, 0.1667, 0.4238], ["Ga", 0.8333, 0.5, 0.4238], ["Ga", 0.0, 0.8333, 0.4238], ["Ga", 1.0, 0.3333, 0.4238], ["N", 0.0, 0.5, 0.4104], ["N", 0.1667, 0.8333, 0.4104], ["N", 0.0, 0.0, 0.4104], ["N", 0.1667, 0.3333, 0.4104], ["N", 0.3333, 0.6667, 0.4104], ["N", 0.3333, 0.1667, 0.4104], ["N", 0.5, 0.5, 0.4104], ["N", 0.6667, 0.8333, 0.4104], ["N", 0.5, 0.0, 0.4104], ["N", 0.6667, 0.3333, 0.4104], ["N", 0.8333, 0.6667, 0.4104], ["N", 0.8333, 0.1667, 0.4104], ["Ga", 0.0, 0.5, 0.3695], ["Ga", 0.1667, 0.8333, 0.3695], ["Ga", 0.0, 0.0, 0.3695], ["Ga", 0.1667, 0.3333, 0.3695], ["Ga", 0.3333, 0.6667, 0.3695], ["Ga", 0.3333, 0.1667, 0.3695], ["Ga", 0.5, 0.5, 0.3695], ["Ga", 0.6667, 0.8333, 0.3695], ["Ga", 0.5, 0.0, 0.3695], ["Ga", 0.6667, 0.3333, 0.3695], ["Ga", 0.8333, 0.6667, 0.3695], ["Ga", 0.8333, 0.1667, 0.3695], ["N", 0.1667, 0.6667, 0.3561], ["N", 0.3333, 1.0, 0.3561], ["N", 0.1667, 0.1667, 0.3561], ["N", 0.3333, 0.5, 0.3561], ["N", 0.5, 0.8333, 0.3561], ["N", 0.5, 0.3333, 0.3561], ["N", 0.6667, 0.6667, 0.3561], ["N", 0.8333, 1.0, 0.3561], ["N", 0.6667, 0.1667, 0.3561], ["N", 0.8333, 0.5, 0.3561], ["N", 0.0, 0.8333, 0.3561], ["N", 1.0, 0.3333, 0.3561], ["H", 0.3333, 1.0, 0.3348], ["H", 0.1667, 0.1667, 0.3348], ["H", 0.3333, 0.5, 0.3348], ["H", 0.5, 0.8333, 0.3348], ["H", 0.6667, 0.6667, 0.3348], ["H", 0.6667, 0.1667, 0.3348], ["H", 0.8333, 0.5, 0.3348], ["H", 0.0, 0.8333, 0.3348], ["H", 1.0, 0.3333, 0.3348], ["Ga", 0.9978, 0.5018, 0.0006], ["Ga", 0.1666, 0.8326, 0.0015], ["Ga", 0.9994, 0.0008, 0.9997], ["Ga", 0.1688, 0.3311, 0.999], ["Ga", 0.336, 0.6626, 0.9999], ["Ga", 0.3278, 0.1597, 0.0005], ["Ga", 0.4983, 0.498, 0.9995], ["Ga", 0.6664, 0.8373, 0.0002], ["Ga", 0.4944, 0.9952, 0.998], ["Ga", 0.6642, 0.3318, 0.0029], ["Ga", 0.8284, 0.6733, 0.9996], ["Ga", 0.8324, 0.1706, 0.9994], ["N", 0.1666, 0.6649, 0.0129], ["N", 0.3314, 0.9975, 0.0145], ["N", 0.1649, 0.1648, 0.014], ["N", 0.3317, 0.4946, 0.0139], ["N", 0.5002, 0.8335, 0.0135], ["N", 0.4953, 0.3287, 0.0134], ["N", 0.6635, 0.6689, 0.0134], ["N", 0.8336, 0.0045, 0.013], ["N", 0.6629, 0.1627, 0.0136], ["N", 0.8314, 0.5056, 0.0135], ["N", 0.9993, 0.8333, 0.0136], ["N", 0.0026, 0.3362, 0.0124], ["Ga", 0.1672, 0.6664, 0.0541], ["Ga", 0.3339, 0.0001, 0.0546], ["Ga", 0.1665, 0.1666, 0.0543], ["Ga", 0.3329, 0.4989, 0.0541], ["Ga", 0.5003, 0.8339, 0.0539], ["Ga", 0.4986, 0.3327, 0.0543], ["Ga", 0.6661, 0.667, 0.0541], ["Ga", 0.8334, 0.0008, 0.054], ["Ga", 0.6656, 0.1647, 0.0541], ["Ga", 0.8334, 0.5017, 0.0544], ["Ga", 0.9999, 0.8335, 0.0543], ["Ga", 0.0009, 0.3335, 0.0538], ["N", 0.0, 0.5, 0.0677], ["N", 0.1667, 0.8333, 0.0677], ["N", 0.0, 0.0, 0.0677], ["N", 0.1667, 0.3333, 0.0677], ["N", 0.3333, 0.6667, 0.0677], ["N", 0.3333, 0.1667, 0.0677], ["N", 0.5, 0.5, 0.0677], ["N", 0.6667, 0.8333, 0.0677], ["N", 0.5, 0.0, 0.0677], ["N", 0.6667, 0.3333, 0.0677], ["N", 0.8333, 0.6667, 0.0677], ["N", 0.8333, 0.1667, 0.0677], ["Ga", 0.0, 0.5, 0.1086], ["Ga", 0.1667, 0.8333, 0.1086], ["Ga", 0.0, 0.0, 0.1086], ["Ga", 0.1667, 0.3333, 0.1086], ["Ga", 0.3333, 0.6667, 0.1086], ["Ga", 0.3333, 0.1667, 0.1086], ["Ga", 0.5, 0.5, 0.1086], ["Ga", 0.6667, 0.8333, 0.1086], ["Ga", 0.5, 0.0, 0.1086], ["Ga", 0.6667, 0.3333, 0.1086], ["Ga", 0.8333, 0.6667, 0.1086], ["Ga", 0.8333, 0.1667, 0.1086], ["N", 0.1667, 0.6667, 0.122], ["N", 0.3333, 1.0, 0.122], ["N", 0.1667, 0.1667, 0.122], ["N", 0.3333, 0.5, 0.122], ["N", 0.5, 0.8333, 0.122], ["N", 0.5, 0.3333, 0.122], ["N", 0.6667, 0.6667, 0.122], ["N", 0.8333, 1.0, 0.122], ["N", 0.6667, 0.1667, 0.122], ["N", 0.8333, 0.5, 0.122], ["N", 0.0, 0.8333, 0.122], ["N", 1.0, 0.3333, 0.122], ["Ga", 0.1667, 0.6667, 0.1629], ["Ga", 0.3333, 1.0, 0.1629], ["Ga", 0.1667, 0.1667, 0.1629], ["Ga", 0.3333, 0.5, 0.1629], ["Ga", 0.5, 0.8333, 0.1629], ["Ga", 0.5, 0.3333, 0.1629], ["Ga", 0.6667, 0.6667, 0.1629], ["Ga", 0.8333, 1.0, 0.1629], ["Ga", 0.6667, 0.1667, 0.1629], ["Ga", 0.8333, 0.5, 0.1629], ["Ga", 0.0, 0.8333, 0.1629], ["Ga", 1.0, 0.3333, 0.1629], ["N", 0.0, 0.5, 0.1763], ["N", 0.1667, 0.8333, 0.1763], ["N", 0.0, 0.0, 0.1763], ["N", 0.1667, 0.3333, 0.1763], ["N", 0.3333, 0.6667, 0.1763], ["N", 0.3333, 0.1667, 0.1763], ["N", 0.5, 0.5, 0.1763], ["N", 0.6667, 0.8333, 0.1763], ["N", 0.5, 0.0, 0.1763], ["N", 0.6667, 0.3333, 0.1763], ["N", 0.8333, 0.6667, 0.1763], ["N", 0.8333, 0.1667, 0.1763], ["Ga", 0.0, 0.5, 0.2172], ["Ga", 0.1667, 0.8333, 0.2172], ["Ga", 0.0, 0.0, 0.2172], ["Ga", 0.1667, 0.3333, 0.2172], ["Ga", 0.3333, 0.6667, 0.2172], ["Ga", 0.3333, 0.1667, 0.2172], ["Ga", 0.5, 0.5, 0.2172], ["Ga", 0.6667, 0.8333, 0.2172], ["Ga", 0.5, 0.0, 0.2172], ["Ga", 0.6667, 0.3333, 0.2172], ["Ga", 0.8333, 0.6667, 0.2172], ["Ga", 0.8333, 0.1667, 0.2172], ["N", 0.1667, 0.6667, 0.2306], ["N", 0.3333, 1.0, 0.2306], ["N", 0.1667, 0.1667, 0.2306], ["N", 0.3333, 0.5, 0.2306], ["N", 0.5, 0.8333, 0.2306], ["N", 0.5, 0.3333, 0.2306], ["N", 0.6667, 0.6667, 0.2306], ["N", 0.8333, 1.0, 0.2306], ["N", 0.6667, 0.1667, 0.2306], ["N", 0.8333, 0.5, 0.2306], ["N", 0.0, 0.8333, 0.2306], ["N", 1.0, 0.3333, 0.2306], ["H", 0.3333, 1.0, 0.252], ["H", 0.1667, 0.1667, 0.252], ["H", 0.3333, 0.5, 0.252], ["H", 0.5, 0.8333, 0.252], ["H", 0.6667, 0.6667, 0.252], ["H", 0.6667, 0.1667, 0.252], ["H", 0.8333, 0.5, 0.252], ["H", 0.0, 0.8333, 0.252], ["H", 1.0, 0.3333, 0.252], ["Mg", 0.9862, 0.6916, 0.9444], ["O", 0.5511, 0.6453, 0.7622], ["O", 0.9731, 0.7205, 0.8063], ["O", 0.1748, 0.8332, 0.9614], ["O", 0.8562, 0.7072, 0.6254], ["Si", 0.843, 0.8697, 0.9464], ["N", 0.9092, 0.4902, 0.7092], ["O", 0.3514, 0.0609, 0.6932], ["N", 0.5051, 0.8011, 0.8022], ["O", 0.5132, 0.9717, 0.7543], ["Si", 0.2931, 0.9622, 0.8816], ["Mg", 0.7174, 0.1167, 0.7619], ["Mg", 0.9958, 0.1131, 0.7478], ["O", 0.6202, 0.0976, 0.9062], ["O", 0.1674, 0.447, 0.6703], ["N", 0.1762, 0.326, 0.6232], ["O", 0.6327, 0.9632, 0.7023], ["O", 0.39, 0.5096, 0.9077], ["Mg", 0.2629, 0.4783, 0.8356], ["N", 0.8739, 0.1722, 0.7271], ["Si", 0.5013, 0.4011, 0.8174], ["O", 0.6759, 0.3374, 0.9639], ["O", 0.3965, 0.2419, 0.811], ["O", 0.3845, 0.9098, 0.8655], ["O", 0.8129, 0.1394, 0.6235], ["O", 0.4745, 0.2757, 0.6529], ["O", 0.0046, 0.7125, 0.7489], ["Mg", 0.5053, 0.3274, 0.9463], ["O", 0.9901, 0.0449, 0.6267], ["O", 0.595, 0.5374, 0.6284], ["Mg", 0.1332, 0.7323, 0.7876], ["Si", 0.7394, 0.3886, 0.7885], ["O", 0.5777, 0.0556, 0.8227], ["Si", 0.6186, 0.4061, 0.6448], ["Si", 0.6625, 0.2586, 0.9001], ["N", 0.3043, 0.1309, 0.9595], ["Si", 0.9359, 0.5421, 0.7427], ["N", 0.859, 0.7407, 0.858], ["O", 0.6144, 0.2591, 0.7122], ["Si", 0.8935, 0.7774, 0.824], ["O", 0.5534, 0.3112, 0.9088], ["Mg", 0.5967, 0.0537, 0.8635], ["O", 0.9566, 0.5003, 0.9614], ["O", 0.2107, 0.3513, 0.7699], ["O", 0.218, 0.61, 0.9091], ["Si", 0.9216, 0.7976, 0.7374], ["Mg", 0.4979, 0.6331, 0.9415], ["Si", 0.9828, 0.7107, 0.8733], ["Mg", 0.6666, 0.7799, 0.7076], ["N", 0.1727, 0.1947, 0.6737], ["O", 0.4822, 0.7733, 0.9137], ["O", 0.4434, 0.9948, 0.6252], ["Mg", 0.759, 0.4517, 0.8485], ["O", 0.4538, 0.526, 0.8124], ["Mg", 0.6158, 0.5144, 0.7523], ["O", 0.8182, 0.8717, 0.9139], ["O", 0.1741, 0.1755, 0.9153], ["Mg", 0.1446, 0.0959, 0.8755], ["O", 0.5633, 0.429, 0.849], ["O", 0.0163, 0.4567, 0.6261], ["Si", 0.7565, 0.3629, 0.6956], ["N", 0.7742, 0.0205, 0.7919], ["Mg", 0.3144, 0.7573, 0.9375], ["N", 0.9977, 0.0056, 0.9598], ["Si", 0.0098, 0.4926, 0.8298], ["Si", 0.1534, 0.1412, 0.948], ["N", 0.7111, 0.849, 0.6263], ["Mg", 0.1966, 0.3729, 0.9203], ["Si", 0.414, 0.8459, 0.7758], ["O", 0.6815, 0.9328, 0.8494], ["O", 0.2055, 0.3767, 0.7175], ["O", 0.9965, 0.8563, 0.7069], ["O", 0.7876, 0.2393, 0.6796], ["Mg", 0.3778, 0.076, 0.652], ["O", 0.0306, 0.4831, 0.7552], ["Si", 0.8297, 0.0134, 0.6386], ["Mg", 0.4597, 0.2937, 0.6972], ["O", 0.0399, 0.3363, 0.8966], ["O", 0.8294, 0.2142, 0.9618], ["N", 0.9055, 0.9093, 0.7583], ["Si", 0.2506, 0.3675, 0.6847], ["Si", 0.272, 0.3138, 0.7431], ["O", 0.2952, 0.9386, 0.9162], ["Mg", 0.4945, 0.0405, 0.7159], ["O", 0.3642, 0.6397, 0.8614], ["N", 0.4566, 0.9713, 0.9594], ["Si", 0.7865, 0.1018, 0.6975], ["N", 0.9841, 0.5689, 0.8593], ["Mg", 0.4271, 0.3271, 0.8786], ["O", 0.7273, 0.7504, 0.8047], ["Mg", 0.1669, 0.0407, 0.7022], ["Si", 0.8198, 0.3483, 0.9514], ["Si", 0.1562, 0.1784, 0.6394], ["O", 0.6932, 0.2728, 0.8675], ["O", 0.6948, 0.3529, 0.6214], ["O", 0.3317, 0.1201, 0.8753], ["O", 0.6402, 0.2298, 0.7786], ["Si", 0.0542, 0.269, 0.8674], ["O", 0.3273, 0.9001, 0.7961], ["Si", 0.1674, 0.4655, 0.6367], ["Mg", 0.8517, 0.6515, 0.6898], ["O", 0.693, 0.8547, 0.9605], ["Mg", 0.6059, 0.9611, 0.9329], ["O", 0.2227, 0.311, 0.8628], ["O", 0.9519, 0.9423, 0.8158], ["O", 0.1261, 0.8751, 0.8727], ["O", 0.2435, 0.1095, 0.6235], ["Mg", 0.4621, 0.1112, 0.801], ["N", 0.1697, 0.5891, 0.8141], ["O", 0.9729, 0.0999, 0.8683], ["O", 0.179, 0.1469, 0.7361], ["O", 0.8128, 0.3617, 0.9178], ["O", 0.3503, 0.6449, 0.9631], ["Mg", 0.0228, 0.3807, 0.72], ["O", 0.4342, 0.363, 0.7372], ["N", 0.8532, 0.421, 0.8133], ["Si", 0.5534, 0.6769, 0.7945], ["O", 0.5146, 0.4916, 0.9621], ["O", 0.9715, 0.6665, 0.9063], ["O", 0.4153, 0.4454, 0.6833], ["Mg", 0.3387, 0.7698, 0.8341], ["Mg", 0.0155, 0.5024, 0.8967], ["O", 0.2939, 0.7102, 0.7608], ["O", 0.7282, 0.7225, 0.6727], ["O", 0.7625, 0.6746, 0.7263], ["Mg", 0.1974, 0.5197, 0.7753], ["Si", 0.6485, 0.9609, 0.8173], ["O", 0.8486, 0.0441, 0.6716], ["O", 0.0338, 0.3567, 0.8421], ["Si", 0.7219, 0.7089, 0.6396], ["O", 0.2906, 0.613, 0.6249], ["O", 0.1755, 0.2932, 0.9608], ["Mg", 0.8152, 0.9023, 0.8723], ["Si", 0.3664, 0.6369, 0.8946], ["O", 0.8434, 0.7273, 0.9606], ["O", 0.6338, 0.4571, 0.7954], ["Si", 0.3185, 0.9865, 0.9491], ["Mg", 0.8295, 0.3163, 0.642], ["O", 0.7856, 0.4772, 0.7585], ["Si", 0.8443, 0.9184, 0.7897], ["N", 0.7361, 0.4606, 0.6703]]}, "definitions": "The barrier for holes is the channel's valence edge less the insulator's, and that for electrons is the insulator's conduction edge less the channel's. By our own rule, the glass's valence edge passes over one filled level for every 20 anions, which in oxides usually puts it 0.2 to 0.7 eV under the highest, and with nitrogen can put it further. Its conduction edge passes over up to as many empty levels that are spread over fewer than ten atoms.", "run_times": ["r²SCAN and HSE06 on the channel's crystal (4 atoms): 11 s on 16 vCPUs (Intel Xeon).", "melt, quench and vibrations of the glass with PET-MAD, 6 runs (123 atoms): 3,328 to 4,312 s each on 4 vCPUs (AMD EPYC).", "r²SCAN relaxation of the glass in the DFT code, 6 runs (123 atoms): 94 to 360 s each on 16 vCPUs (AMD EPYC, Intel Xeon).", "levels of the glass in the DFT code, once with HSE06 and twice with dielectric-dependent PBE0, 6 runs (123 atoms): 238 to 524 s each on 16 vCPUs (AMD EPYC, Intel Xeon).", "melt and quench of the insulator on the channel with PET-MAD, 10 runs (309 atoms): 754 to 1,871 s each on 16 vCPUs (AMD EPYC, Intel Xeon).", "r²SCAN relaxation of the stack in the DFT code, 10 runs (399 atoms): 412 to 1,159 s each on 16 vCPUs (AMD EPYC, Intel Xeon)."]}